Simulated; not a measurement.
{"formula": "Sc3Ir2Si4", "space_group": "C2/m", "property": "optical response and colour of a metal", "method": {"name": "r²SCAN", "program": "dft", "known_error": "In our tests on 21 metals, its reflectance near 633 nm missed the measured one by 4 percentage points in the median, but by 19 to 28 in copper, TiN and AuAl₂, and in an earlier test by 38 in VN."}, "notes": ["The spectrum is that of independent particles, without local fields or spin–orbit coupling. The free electrons' damping isn't calculated, but taken as 0.1 eV. The transitions between bands are smeared by 0.1 eV, and their lifetimes, which would smooth peaks and dips, are left out.", "A reflectance is a flat surface's at normal incidence, and the colour is that of its mirror reflection in daylight. They and ε are means over polarisations. The film is free-standing and has that mean ε, and the sunlight is AM1.5G. The sphere is far smaller than the wavelength, and a value for a range is a mean over photon energy.", "The lowest plasmon is taken as the first energy at which ε₁ rises through zero with an ε₂ under 2, or under 5 if that zero is sharp. The strongest peak of energy loss can lie far higher. Over 8 eV ε₁ often grazes zero, so the plasmon can be many eV wide, and another zero could have counted. Its energy hasn't been tested against measurement."], "caution": "The crystal's structure or ground state is in some doubt; see the notes after the results.", "values": {"unscreened_plasma_energy_of_free_electrons_eV": 2.9, "least_unscreened_plasma_energy_over_polarisations_eV": 2.02, "polarisation_of_plasmon_and_onset": "in the direction in which the crystal conducts best", "lowest_plasmon_eV": 18.35, "interband_onset_eV": null, "reflectance_percent": {"450 nm": 46, "550 nm": 48, "633 nm": 48, "650 nm": 49}, "permittivity_at_633_nm": {"ε1": 4.8, "ε2": 18}, "interband_ε2": {"0.5 eV": 51, "0.75 eV": 34, "1 eV": 27, "1.25 eV": 24, "1.5 eV": 21, "2 eV": 18, "3 eV": 14, "5 eV": 9.6}, "colour_CIELAB": {"L*": 75, "a*": 0, "b*": 2, "C*": 2}, "sunlight_absorbed_by_an_opaque_piece_percent": 48, "daylight_through_a_10_nm_film_percent": 26, "width_of_hyperbolic_range_eV": 0.0, "absorption_of_a_small_sphere_in_water_um2_per_um3": {"400 to 700 nm": 14, "700 to 1350 nm": 5.7}, "mean_interband_ε2_from_800_to_2500_nm": 29}, "structure": {"cell": {"a": 10.189, "b": 4.056, "c": 7.648, "beta": 110.06}, "sites": [["Sc", "2a", 0, 0, 0], ["Sc", "4i", 0.3787, 0, 0.304], ["Ir", "4i", 0.3181, 0, 0.6441], ["Si", "4i", 0.0842, 0, 0.4069], ["Si", "4i", 0.2747, 0, 0.9273]], "relaxed_in": "r²SCAN", "starting_structure": "a calculated one from the Alexandria database"}, "ground_state": {"method": "r²SCAN", "program": "dft", "energy_above_hull_meV_per_atom": 47, "magnetic_order": "none"}, "notes_on_the_results": {"notes": ["The free electrons' plasma energy is 2.90 eV (3.3 at 5° from a, 3.2 along b and 2.0 nearly perpendicular to the ab plane). The plasmon is given for light polarised in the direction in which the crystal conducts best. That polarisation's ε₁ first rises through zero at 1.43 eV, but with an ε₂ of 17 that is too damped to count as a plasmon. The lowest zero that is sharp, or has little loss, is the plasmon at 18.35 eV.", "For light polarised in the direction in which the crystal conducts best, the ε₂ of the transitions between bands is already over 1 at 0.3 eV, the lowest energy that is looked at, so no onset is given. A clear window, in which it stays under 1 just above the plasmon, is looked for only where the plasmon lies under 5 eV.", "At 633 nm, depending on the polarisation, the reflectance runs from 44 to 52%, a contrast of 8 points.", "The absorption of a small sphere of it in water has no strong, clear peak between 0.5 and 5 eV, but rises to 44 μm² per μm³ by 5 eV. The sphere's plasmon needs ε₁ near −3.5 and a small ε₂.", "From 0.3 eV, the lowest energy that is looked at, to 1.56 eV, ε₁ is negative for one polarisation and positive for another, and that is the widest of several such stretches. But to count as hyperbolic it has to be larger in size than ε₂ in both, and no such range is 0.05 eV wide. Within that stretch it comes nearest at 0.64 eV, where ε is −14 + 43i at 6° from a and 8.5 + 28i nearly perpendicular to the ab plane.", "The remaining notes are on the crystal's structure and ground state.", "Another structure of this formula, one built by analogy with a form of Sc₃Ni₂Si₄, in space group Pnma, lies 45 meV per atom below the crystal."]}, "run_times": {"this_property": ["r²SCAN single point with independent-particle optics (9 atoms, 480 k-points, 240-point k-mesh for the optics, 113 bands, k·p interpolation between the k-points): 26 s on 16 vCPUs (AMD EPYC)."]}}